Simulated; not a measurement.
{"formula": "CaSc2TiO6", "space_group": "R3", "property": "point defect", "of": {"defect": "N on O's site", "site": ["O", "9b", 0.0182, 0.3345, 0.1246]}, "method": {"name": "HSE06 supercell at one k-point, with the atoms held where r²SCAN left them after a search in PBEsol, and corrected for its size", "program": "VASP 6.6.1, with our DFT code for the band gap and the permittivities, and pydefect 0.10.1 for the correction"}, "notes": ["Only the nearest neighbours are listed, so longer bonds may be left out.", "In such a compound of Ti, HSE06's gap may be too wide as well as too narrow, and the levels' depths err with it.", "The remaining notes are on the crystal's structure and ground state.", "In a wide-gap oxide of Ti, V, Nb, Ta, Mo or W, the gap in r²SCAN is typically 0 to 15% below the measured edge of absorption, by our tests."], "caution": "Some of these results are doubtful; see the notes after them.", "values": {"host_band_gap_eV": 5.21, "stable_charges": null, "transition_levels": [{"charges": "+3/+2", "above_valence_band_eV": 1.94, "below_conduction_band_eV": 3.27}, {"charges": "+2/-1", "above_valence_band_eV": null, "below_conduction_band_eV": null}]}, "structure": {"cell": {"a": 5.356, "c": 14.302}, "sites": [["Ca", "3a", 0, 0, 0], ["Sc", "3a", 0, 0, 0.2195], ["Sc", "3a", 0, 0, 0.7236], ["Ti", "3a", 0, 0, 0.5177], ["O", "9b", 0.0182, 0.3345, 0.1246], ["O", "9b", 0.0786, 0.7088, 0.2828]], "relaxed_in": "r²SCAN", "starting_structure": "a calculated one from the Alexandria database"}, "ground_state": {"method": "r²SCAN", "program": "our DFT code", "energy_above_hull_meV_per_atom": 74, "magnetic_order": "none"}, "notes_on_the_results": {"notes": ["Charges from +3 to −1 were calculated, in a supercell of 60 atoms whose images lie 9.5 Å apart. There, at one mean-value k-point, away from Γ, VASP relaxed 17 defect structures with PBEsol, and then, with r²SCAN, the best at each charge that the defect held. A relaxation stops, often at its first step in the second functional, once it is predicted to gain under 4 meV more in the first or 8 meV in the second, and that gain is counted. One that runs out of steps may have up to 50 meV left. The size correction (after Kumagai and Oba) uses a static permittivity of 21 to 22 by axis. Of two sites it is on the one that is lowest at a charge of −1, by 0.38 eV in PBEsol. Its other charges were started only there, and on another site its levels may differ.", "VASP then ran HSE06 on five of the defect's structures and on the perfect cell, with the atoms held. Those are the states that were stable in r²SCAN or might become so, and the hybrid hasn't tested any other charge. The valence-band top is the perfect cell's highest level, moved by r²SCAN's step from its k-point to the true top, and the gap of 5.2 eV is HSE06's by our DFT code.", "The study in r²SCAN has these doubts. The closed shell at a charge of +1 came out unstable beside a stable open one, from whose structure it wasn't started. So a lower form or spin of it may have been missed, and its energy and levels aren't settled. The hybrid ran only on its structures, so a level beside a charge of +1 isn't settled here either.", "As the Fermi level rises through the gap, the defect's charge seems to go from +3 to +2, then −1. (+3/+2) lies 1.94 eV above the valence-band top and 3.27 eV below the conduction-band bottom. (+2/−1) isn't settled, and came out 2.03 eV above the valence-band top and 3.18 eV below the conduction-band bottom. It takes more than one electron at once, but there the charge +1 lies 0.09 eV higher and 0 lies 0.02 eV higher, so near that a negative U isn't shown.", "Counting from the valence-band top, the study from r²SCAN's energies, in the same gap, has (+3/+2) at 1.70 eV; (+2/0) at 1.86 eV; (0/−1) at 1.96 eV. Not all of that study's levels are settled.", "At a charge of −1, it has 1 Ti at 1.83 Å, 2 Sc at 2.09 to 2.18 Å and 1 Ca at 2.47 Å, where O had 1 Ti at 1.93 Å, 2 Sc at 2.11 to 2.21 Å and 1 Ca at 2.49 Å. At a charge of +2, with one unpaired electron and 64% of the atoms' spin on one N, it has 1 O at 1.36 Å, 1 Sc at 2.16 Å and 1 Ca at 2.64 Å, where O had 1 Ti at 1.93 Å, 2 Sc at 2.11 to 2.21 Å and 1 Ca at 2.49 Å (of which 1 Sc is now 3.03 Å away and 1 Ti is now 2.14 Å away), and lies 0.7 Å off the site, and one O atom has moved 1.0 Å towards the defect's site. At a charge of +3, it has 2 O at 1.44 Å and 1 Ca at 2.61 Å, where O had 1 Ti at 1.93 Å, 2 Sc at 2.11 to 2.21 Å and 1 Ca at 2.49 Å (of which 2 Sc are now 2.48 to 3.37 Å away and 1 Ti is now 2.22 Å away), and lies 1.2 Å off the site, and 2 O atoms have moved 0.8 to 0.9 Å towards the defect's site."], "on_the_method": {"known_error": "Only two deep acceptors' levels were checked, which were 0.06 and 0.13 eV deeper than measured."}}, "run_times": {"this_property": ["Our DFT code, r²SCAN single point (10 atoms, 98 k-points): 8 s on 4 vCPUs (Intel Xeon).", "Our DFT code, HSE06 single point with band energies (10 atoms, 50 k-points, bands at 3 k-points): 33 s on 16 vCPUs (AMD EPYC).", "Our DFT code, r²SCAN single point with band energies (10 atoms, 196 k-points, bands at 4 k-points): 16 s on 4 vCPUs (AMD EPYC).", "Our DFT code, r²SCAN DFPT Γ-point phonons, permittivity and Born charges with their ground state (10 atoms, 98 k-points, further k-points of its own for the field's response): 20 s on 16 vCPUs (AMD EPYC).", "pydefect, finite-size charge corrections, 22 runs: 2 to 3 s each on 4 vCPUs (AMD EPYC), summing to 48 s.", "Its runs, timed or not, include those on the perfect crystal, and the semilocal search for the defect's structures."]}}